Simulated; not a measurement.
{"formula": "Mg2Al3", "space_group": "R-3m", "property": "orbital make-up of the electronic states", "method": {"name": "r²SCAN, with Löwdin's projections of the states", "program": "our DFT code", "known_error": "In our tests on 61 crystals, our DFT code and VASP agreed within 0.05 eV on a centre and 1 point on a share nine times in ten, but another choice of orbitals often changes a share by 10 to 60% of itself, and typically moves a centre by 0.1 eV, or by 0.3 for an early metal's d and 0.7 for a metal's p."}, "notes": ["Our DFT code projects the states on free atoms' orbitals, made orthogonal by Löwdin's method, and our own script averages over energy, so counts and shares are approximate.", "A shell's centre is the mean energy of the middle 80% of its filled states, over all its element's atoms, and its marks are the means around their 10% and 90% points. Its count includes its share of the bonds, so a formally empty shell has one too.", "Energies are from the Fermi level, and states are counted down to −17 eV. A shell may have gaps between its marks, so its centre is a mean and needn't be a level. Weight in a distant band can pull a mark far out, and the centre too.", "Densities of states are of both spins, and are converged to about 5%, except beside narrow peaks and in dips. Those at the Fermi level are averaged over about 0.1 eV, so beside a steep edge they take in its tail."], "caution": "Some of these results are doubtful; see the notes after them.", "values": {"filled_shells": {"Al 3p": {"electrons_per_atom": 2.2, "centre_eV": -3.95, "lower_mark_eV": -8.1, "upper_mark_eV": -0.8}}, "states_at_the_fermi_level_per_eV_per_atom": 0.35, "mean_states_per_eV_per_atom_in_ranges_from_the_fermi_level": {"−1.5 to 0 eV": 0.36, "−0.3 to 0 eV": 0.36, "0 to 0.3 eV": 0.37, "0 to 1.5 eV": 0.41}, "shares_at_the_fermi_level_percent": {"Al 3p": 48, "the rest": 52}, "states_at_the_fermi_level_per_eV_per_atom_of_its_element": {"Al 3p": 0.28}}, "structure": {"cell": {"a": 2.972, "c": 36.139}, "sites": [["Mg", "6c", 0, 0, 0.2039], ["Al", "3a", 0, 0, 0], ["Al", "6c", 0, 0, 0.3951]], "relaxed_in": "r²SCAN", "starting_structure": "a calculated one from the Alexandria database"}, "ground_state": {"method": "r²SCAN", "program": "our DFT code", "energy_above_hull_meV_per_atom": 68, "magnetic_order": "none"}, "notes_on_the_results": {"notes": ["Within 1.5 eV of the Fermi level the density of states, per eV and atom and averaged over about 0.1 eV, is highest (0.44) at +1.35 eV. Within 1.5 eV of the Fermi level it is lowest (0.32) at −1.15 eV.", "The rest of the states lies in shells that aren't named, such as most elements' outer s, or in no orbital, as between the atoms. At the Fermi level it is so large that the named shells are a poor description. Most metals' empty p shells aren't projected on, so their neighbours' counts and shares take in part of that weight."]}, "run_times": {"this_property": ["Our DFT code, r²SCAN single point with density of states (5 atoms, 14×14×14 k-mesh, 25×25×25 k-mesh for the density of states): 20 s on 16 vCPUs (AMD EPYC)."]}}